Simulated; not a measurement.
{"formula": "Ag2BeSiS4", "space_group": "I-4", "property": "point defect", "of": {"defect": "Ag vacancy", "site": ["Ag", "2c", 0, 0.5, 0.25]}, "method": {"name": "r²SCAN supercell at one k-point, searched from several starting structures in PBEsol, corrected for its size, and set against HSE06's band edges", "program": "VASP 6.6.1, with our DFT code for the band edges and the permittivity, and pydefect 0.10.1 for the correction", "known_error": "This sort of defect wasn't checked systematically, but donors' levels deeper than 0.1 eV were 0.4 eV from measured ones on average, and anion vacancies' 0.6 eV; formation energies were 0.5 eV off for Schottky and Frenkel pairs, nearly all in halides, and a like calculation of neutral oxygen vacancies was 0.8 eV off."}, "notes": ["The remaining notes are on the crystal's structure and ground state.", "r²SCAN puts Cu's and Ag's filled d levels too high, so such a compound's gap is typically 0.6 to 1.1 eV too narrow, and can close."], "caution": "Some of these results are doubtful; see the notes after them.", "values": {"host_band_gap_eV": 3.38, "stable_charges": [0, -1], "transition_levels": [{"charges": "0/-1", "above_valence_band_eV": 0.19, "below_conduction_band_eV": 3.19, "kind": "shallow acceptor"}], "formation_energy_with_fermi_level_at_valence_band_top_eV": {"+1": 1.4, "0": 1.22, "-1": 1.41}, "formation_energy_with_fermi_level_in_mid_gap_eV": -0.29, "growth_for_these_energies": {"favours_the_defect": "most", "chemical_potentials_from_elements_at_0_K_eV": {"Ag": -0.29}, "in_equilibrium_with": ["elemental S", "solid BeS from the Materials Project", "solid SiS₂ from the Materials Project"]}, "opposite_growth": {"chemical_potentials_from_elements_at_0_K_eV": {"Ag": 0.0}, "in_equilibrium_with": ["elemental Ag"], "adds_to_formation_energy_eV": 0.29}}, "structure": {"cell": {"a": 5.63, "c": 9.646}, "sites": [["Ag", "2a", 0, 0, 0], ["Ag", "2c", 0, 0.5, 0.25], ["Be", "2b", 0, 0, 0.5], ["Si", "2d", 0, 0.5, 0.75], ["S", "8g", 0.1858, 0.25, 0.6232]], "relaxed_in": "r²SCAN", "starting_structure": "a calculated one from the Alexandria database"}, "ground_state": {"method": "r²SCAN", "program": "our DFT code", "energy_above_hull_meV_per_atom": 0, "magnetic_order": "none"}, "notes_on_the_results": {"notes": ["Charges from +3 to −1 were calculated, in a supercell of 48 atoms whose images lie 10.1 Å apart. There, at one mean-value k-point, away from Γ, VASP relaxed 15 defect structures with PBEsol, and then, with r²SCAN, the best at each charge that the defect held. A relaxation stops, often at its first step in the second functional, once it is predicted to gain under 4 meV more in the first or 8 meV in the second, and that gain is counted. One that runs out of steps may have up to 50 meV left. The size correction (after Kumagai and Oba) uses a static permittivity of 8.1 to 8.6 by axis. Of two sites it is on the one that is lowest at a charge of −1, by 0.09 eV in PBEsol. Its other charges were started only there, and on another site its levels may differ.", "Aligned by the mean electrostatic potential, HSE06's valence-band top lies 0.54 eV below r²SCAN's, and its conduction-band bottom 0.16 eV above r²SCAN's, whose gap is 2.68 eV with the supercell's settings. Unless it is said below, a deep level stays put while those edges move, so its depth changes by that edge's shift.", "The level (0/−1) is shallow: no deeper state of its hole was found by a search that began in PBEsol, and a hydrogen-like model with a calculated band mass of 0.97 free-electron masses binds it by roughly 0.19 eV. No positive state was found to be stable in the gap (though +1 misses by only 0.18 eV).", "At a charge of −1, its 4 nearest S (at first 2.57 Å away) move about 0.1 Å inwards.", "At a charge of +1 it or the atoms near it can rearrange, but the best such structure that was found misses being stable by 0.18 eV where it comes nearest: one S atom nearby moves 1.3 Å, and then has 1 S at 2.11 Å and 1 Si at 2.29 Å, while one other S atom moves 0.7 Å.", "These numbers aren't settled, and are only for information. With the Fermi level at the valence-band top, the formation energy came out at 1.85 eV at a charge of +2.", "With the Fermi level at the valence-band top, the formation energy is 2.59 eV at a charge of +3. By these runs that charge is never stable, and in a larger cell the defect may not keep it.", "With the Fermi level less than 1.98 eV below the conduction-band bottom its energy is below zero, so it would form until it had pushed the Fermi level back.", "Only the nearest neighbours are listed, so longer bonds may be left out. HSE06 often makes so wide a gap too narrow, by a few tenths of an eV or, in the widest, by over 2 eV, so levels may lie further from one edge or both than is given, and one just inside the true gap may be missed. The edges' error also passes into the formation energies of charged states, and of those with a shallow or localised carrier."]}, "run_times": {"this_property": ["Our DFT code, r²SCAN single point (8 atoms, 4×4×4 k-mesh): 11 s on 4 vCPUs (AMD EPYC 7R43).", "Our DFT code, HSE06 single point with band energies (8 atoms, 4×4×4 k-mesh, bands at 1 k-point): 13 s on 16 vCPUs (AMD EPYC).", "Our DFT code, r²SCAN single point with band energies (8 atoms, 5×5×5 k-mesh, bands at 4 k-points): 7 s on 4 vCPUs (Intel Xeon 6975P-C).", "Our DFT code, r²SCAN DFPT Γ-point phonons, permittivity and Born charges with their ground state (8 atoms, 5×5×5 k-mesh, further k-points of its own for the field's response): 87 s on 4 vCPUs (Intel Xeon Platinum 8488C).", "pydefect, finite-size charge corrections, 16 runs: 2 s each on 4 vCPUs, summing to 32 s.", "Its runs, timed or not, include those on the perfect crystal, and any on an element, but not those behind its hull of competing phases."]}}